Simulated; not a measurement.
{"formula": "SrPdGa6", "space_group": "P4/mmm", "property": "electric field gradients and quadrupole couplings", "method": {"name": "r²SCAN", "program": "our DFT code", "known_error": "In our tests on 74 crystals, 83 quadrupole couplings of various elements lay typically 10% from the measured ones, and within 25% four times in five, though small ones can be far off."}, "notes": ["The gradients are for atoms at rest. Vzz is the tensor's principal value of largest size. A coupling is the size of eQVzz/h, for the isotope's tabulated quadrupole moment Q (Stone, IAEA, INDC(NDS)-0833, 2021). A site's number counts its element's sites in the structure's order.", "The gradient at Pd is what is left of large parts that cancel. In our repeats of gradients over 0.3 × 10²¹ V/m² that passed our other checks, our DFT code's and VASP's sizes differed by over a quarter at 3 of 36 sites of Pd and 12 of 55 of Pt."], "caution": "Some of these results are doubtful; see the notes after them.", "structure": {"cell": {"a": 4.388, "c": 8.051}, "sites": [["Sr", "1a", 0, 0, 0], ["Pd", "1b", 0, 0, 0.5], ["Ga", "2h", 0.5, 0.5, 0.1541], ["Ga", "4i", 0, 0.5, 0.3317]], "relaxed_in": "r²SCAN", "starting_structure": "a calculated one from the Open Quantum Materials Database"}, "values": {"sites": {"Sr": {"Vzz_1e21_V_per_m2": 2.16, "asymmetry": 0.0, "isotope": "87Sr", "quadrupole_coupling_size_MHz": 15.9, "highest_NQR_line_MHz": 2.65}, "Pd": {"Vzz_1e21_V_per_m2": 1.51, "asymmetry": 0.0, "isotope": "105Pd", "quadrupole_coupling_size_MHz": 24.1, "highest_NQR_line_MHz": 7.23}, "Ga1": {"Vzz_1e21_V_per_m2": -2.38, "asymmetry": 0.0, "Vzz_axis": "along c (towards a neighbouring Ga)", "isotope": "69Ga", "quadrupole_coupling_size_MHz": 9.86, "highest_NQR_line_MHz": 4.93}, "Ga2": {"Vzz_1e21_V_per_m2": 5.42, "asymmetry": 0.38, "Vzz_axis": "at right angles to c", "isotope": "69Ga", "quadrupole_coupling_size_MHz": 22.4, "highest_NQR_line_MHz": 11.5}}}, "ground_state": {"method": "r²SCAN", "program": "our DFT code", "energy_above_hull_meV_per_atom": 0, "magnetic_order": "none"}, "notes_on_the_results": {"notes": ["By Löwdin's projections, Ga1's p orbital along the axis of Vzz holds 0.76 electrons, and the two across it 0.74 each on average; Ga2's p orbital along the axis of Vzz holds 0.57 electrons, and the two across it 0.72 each on average. These counts move charge from anions to cations, so they compare only between sites with like neighbours, and to about 0.03 electron. In our tests an imbalance of under 0.2 electron followed the gradient poorly.", "At Sr and Pd, a coarser mesh of k-points may change the gradient by up to a quarter, or by 0.04 × 10²¹ V/m² where it is small."]}, "run_times": {"this_property": ["Our DFT code, r²SCAN single point with electric field gradients (8 atoms, 2,366 k-points): 12 s on 16 vCPUs (AMD EPYC).", "Our DFT code, r²SCAN single point with electric field gradients (8 atoms, 1,210 k-points): 18 s on 4 vCPUs (AMD EPYC).", "Our DFT code, r²SCAN single point (8 atoms, 576 k-points): 24 s on 4 vCPUs (AMD EPYC).", "Together these used 6.0 vCPU-minutes."]}}